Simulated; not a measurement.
{"formula": "Li2CdSiO4", "space_group": "Pmn2_1", "property": "Seebeck coefficient against doping and temperature", "of": {"carriers": "electrons"}, "method": {"name": "Boltzmann equation at a constant relaxation time, on r²SCAN's bands with spin–orbit coupling", "program": "The DFT code and BoltzTraP2 26.3.1", "known_error": "In our only tests with gaps over 1 eV in r²SCAN, on three oxides and TiCoSb, whose gaps reach 2.2 eV, it fell short of all 14 measured coefficients, typically by a third."}, "notes": ["BoltzTraP2 interpolated the bands from 241 k-points that symmetry leaves distinct, and misses further points near the edges by about 1 meV.", "Each mass is that of one parabolic band with as many electrons and the same conductivity or Seebeck coefficient.", "The values without an axis are for grains of all orientations side by side.", "While one sign of carrier conducts, the coefficient depends on how the relaxation time changes with energy, and not on its length. The second set of values has scattering in proportion to the density of states, which in doped crystals missed measurements by more, nearly always falling short, and sometimes had the wrong sign.", "The highest power factor is sought among the dopings of 10¹⁷ to 10²¹ per cm³ that give the coefficient the carriers' own sign, and leave the Fermi level within 0.5 eV of the gap.", "Doping only moves the Fermi level in the static crystal's bands, which is crude at 10²¹ per cm³. Phonon drag and polarons are left out, and whether the crystal can be so doped or so heated isn't calculated.", "The remaining notes are on the crystal's structure and ground state.", "The gap in r²SCAN is typically 20 to 30% too narrow, by our tests."], "caution": "Some of these results are doubtful; see the notes after them.", "values": {"net_doping_per_cm3": [1e+18, 1e+19, 1e+20, 1e+21], "seebeck_coefficient_microvolt_per_K": {"300 K": [-386, -197, -61, null], "600 K": [-476, -282, -112, null], "900 K": [-530, -334, -153, null]}, "seebeck_coefficient_with_scattering_by_density_of_states_microvolt_per_K": {"300 K": [-337, -155, -38, null], "600 K": [-427, -234, -76, null], "900 K": [-479, -284, -110, null]}, "seebeck_coefficient_by_axis_microvolt_per_K": {"a": {"300 K": [-386, -197, -61, null], "600 K": [-476, -281, -112, null], "900 K": [-530, -334, -153, null]}, "b": {"300 K": [-386, -197, -60, null], "600 K": [-476, -281, -112, null], "900 K": [-530, -333, -152, null]}, "c": {"300 K": [-386, -197, -61, null], "600 K": [-477, -282, -113, null], "900 K": [-531, -334, -153, null]}}, "conductivity_over_relaxation_time_1e18_per_ohm_m_s": {"300 K": [0.064, 0.64, 6.1, null], "600 K": [0.062, 0.62, 6.0, null], "900 K": [0.06, 0.6, 5.8, null]}, "conductivity_over_relaxation_time_by_axis_1e18_per_ohm_m_s": {"a": {"300 K": [0.075, 0.75, 7.1, null], "600 K": [0.073, 0.73, 7.0, null], "900 K": [0.071, 0.7, 6.8, null]}, "b": {"300 K": [0.056, 0.56, 5.2, null], "600 K": [0.054, 0.54, 5.2, null], "900 K": [0.052, 0.52, 5.0, null]}, "c": {"300 K": [0.062, 0.61, 5.8, null], "600 K": [0.06, 0.6, 5.7, null], "900 K": [0.058, 0.58, 5.6, null]}}, "fermi_level_above_the_conduction_band_bottom_eV": {"300 K": [-0.05, 0.02, 0.17, null], "600 K": [-0.16, -0.03, 0.16, null], "900 K": [-0.28, -0.1, 0.14, null]}, "conductivity_mass_in_electron_masses": {"300 K": [0.44, 0.44, 0.47, null], "600 K": [0.45, 0.45, 0.47, null], "900 K": [0.47, 0.47, 0.48, null]}, "seebeck_mass_in_electron_masses": {"300 K": [0.43, 0.43, 0.44, null], "600 K": [0.44, 0.44, 0.45, null], "900 K": [0.44, 0.44, 0.45, null]}, "highest_power_factor_over_relaxation_time_1e10_W_per_m_K2_s": {"300 K": 2.7, "600 K": 7.6, "900 K": 14}, "doping_at_that_power_factor_per_cm3": {"300 K": 3e+19, "600 K": 7e+19, "900 K": 1e+20}, "seebeck_coefficient_at_that_power_factor_microvolt_per_K": {"300 K": -129, "600 K": -131, "900 K": -135}, "gap_of_these_bands_eV": 3.48}, "structure": {"cell": {"a": 6.505, "b": 5.323, "c": 5.043}, "sites": [["Li", "4b", 0.2495, 0.1703, 0], ["Cd", "2a", 0, 0.3226, 0.4962], ["Si", "2a", 0, 0.6871, 0.0071], ["O", "2a", 0, 0.3854, 0.9329], ["O", "2a", 0, 0.7112, 0.3305], ["O", "4b", 0.2024, 0.8272, 0.8831]], "relaxed_in": "r²SCAN", "starting_structure": "a calculated one from the Materials Cloud three-dimensional crystals database, as copied in the data set Massive Atomic Diversity"}, "ground_state": {"method": "r²SCAN", "program": "dft", "energy_above_hull_meV_per_atom": 0, "magnetic_order": "none"}, "notes_on_the_results": {"notes": ["The bands have a gap of 3.48 eV, against a gap of 3.48 eV without spin–orbit coupling.", "Within 0.3 eV of their bottom, the conduction bands have minima at Γ (one valley).", "A null Seebeck coefficient at one doping is where the Fermi level would lie over 0.5 eV beyond the gap, which wasn't calculated."]}, "run_times": {"this_property": ["r²SCAN+SOC single point with band energies, 3 runs (16 atoms, 72 k-points): from 19 s (bands at 45 k-points) to 36 s (bands at 145 k-points) on 16 vCPUs (AMD EPYC), summing to 80 s.", "BoltzTraP2, band interpolation and Boltzmann transport (16 atoms, 20 bands, 241 irreducible k-points): 10 s on 4 vCPUs (AMD EPYC).", "BoltzTraP2, band interpolation and search for valleys (16 atoms, 20 bands, 241 irreducible k-points): 4 s on 4 vCPUs (AMD EPYC).", "Together these used 22 vCPU-minutes."]}}